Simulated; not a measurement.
{"formula": "Ba3YRhO6", "space_group": "R-3c", "property": "Seebeck coefficient against doping and temperature", "of": {"carriers": "electrons"}, "method": {"name": "Boltzmann equation at a constant relaxation time, on HSE06's bands with spin–orbit coupling, as our own script fitted them to its levels and r²SCAN's", "program": "The DFT code and BoltzTraP2 26.3.1", "known_error": "In our only tests with gaps over 1 eV in r²SCAN, on three oxides and TiCoSb, whose gaps reach 2.2 eV, it fell short of all 14 measured coefficients, typically by a third."}, "notes": ["BoltzTraP2 interpolated the bands from 107 k-points that symmetry leaves distinct, and misses further points near the edges by about 2 meV.", "Each mass is that of one parabolic band with as many electrons and the same conductivity or Seebeck coefficient.", "The values without an axis are for grains of all orientations side by side.", "While one sign of carrier conducts, the coefficient depends on how the relaxation time changes with energy, and not on its length. The second set of values has scattering in proportion to the density of states, which in doped crystals missed measurements by more, nearly always falling short, and sometimes had the wrong sign.", "The highest power factor is sought among the dopings of 10¹⁷ to 10²¹ per cm³ that give the coefficient the carriers' own sign, and leave the Fermi level within 0.5 eV of the gap.", "Doping only moves the Fermi level in the static crystal's bands, which is crude at 10²¹ per cm³. Phonon drag and polarons are left out, and whether the crystal can be so doped or so heated isn't calculated.", "The remaining notes are on the crystal's structure and ground state.", "In our tests on compounds of Rh, Ir, Pd, Pt or Au with oxygen or a halogen, the gap in r²SCAN was typically 30 to 50% narrower than HSE06's, which may itself be too wide."], "structure": {"cell": {"a": 10.295, "c": 11.566}, "sites": [["Ba", "18e", 0.3677, 0, 0.25], ["Y", "6a", 0, 0, 0.25], ["Rh", "6b", 0, 0, 0], ["O", "36f", 0.0187, 0.1684, 0.3864]], "relaxed_in": "r²SCAN", "starting_structure": "a guess, made by putting other elements into another crystal's structure, and relaxing or resizing it with learned potentials"}, "values": {"net_doping_per_cm3": [1e+18, 1e+19, 1e+20, 1e+21], "seebeck_coefficient_microvolt_per_K": {"300 K": [-712, -513, -315, -119], "600 K": [-758, -560, -361, -160], "900 K": [-788, -589, -391, -191]}, "seebeck_coefficient_with_scattering_by_density_of_states_microvolt_per_K": {"300 K": [-689, -491, -295, -114], "600 K": [-744, -546, -347, -146], "900 K": [-770, -572, -373, -172]}, "seebeck_coefficient_by_axis_microvolt_per_K": {"a": {"300 K": [-704, -506, -308, -116], "600 K": [-761, -563, -364, -167], "900 K": [-795, -597, -399, -201]}, "c": {"300 K": [-716, -518, -319, -121], "600 K": [-757, -558, -360, -156], "900 K": [-784, -585, -386, -186]}}, "conductivity_over_relaxation_time_1e18_per_ohm_m_s": {"300 K": [0.016, 0.16, 1.6, 15], "600 K": [0.012, 0.12, 1.2, 11], "900 K": [0.009, 0.09, 0.89, 8.1]}, "conductivity_over_relaxation_time_by_axis_1e18_per_ohm_m_s": {"a": {"300 K": [0.0086, 0.086, 0.85, 7.5], "600 K": [0.0066, 0.066, 0.65, 5.9], "900 K": [0.0049, 0.049, 0.49, 4.5]}, "c": {"300 K": [0.03, 0.3, 3.0, 29], "600 K": [0.024, 0.24, 2.4, 21], "900 K": [0.017, 0.17, 1.7, 15]}}, "fermi_level_above_the_conduction_band_bottom_eV": {"300 K": [-0.16, -0.1, -0.04, 0.04], "600 K": [-0.36, -0.24, -0.12, 0.01], "900 K": [-0.59, -0.41, -0.23, -0.04]}, "conductivity_mass_in_electron_masses": {"300 K": [1.8, 1.8, 1.8, 1.9], "600 K": [2.3, 2.3, 2.3, 2.6], "900 K": [3.1, 3.1, 3.2, 3.5]}, "seebeck_mass_in_electron_masses": {"300 K": [5.4, 5.4, 5.3, 4.5], "600 K": [3.9, 3.9, 3.8, 3.4], "900 K": [3.3, 3.3, 3.2, 3.0]}, "highest_power_factor_over_relaxation_time_1e10_W_per_m_K2_s": {"300 K": 24, "600 K": 29, "900 K": 30}, "doping_at_that_power_factor_per_cm3": {"300 K": 5e+20, "600 K": 7e+20, "900 K": 1e+21}, "seebeck_coefficient_at_that_power_factor_microvolt_per_K": {"300 K": -178, "600 K": -191, "900 K": -194}, "gap_of_these_bands_eV": 3.86}, "ground_state": {"method": "r²SCAN", "program": "dft", "energy_above_hull_meV_per_atom": 0, "magnetic_order": "none"}, "notes_on_the_results": {"notes": ["The bands are r²SCAN's, corrected by a fit to HSE06's own levels at 48 k-points. Near the edges the fit misses a point that is left out of it by about 10 meV, on average.", "The bands have a gap of 3.86 eV, against a gap of 2.52 eV in r²SCAN with spin–orbit coupling.", "Within 0.3 eV of their bottom, the conduction bands have minima at a point near k = (0.47, 0, 0.12) (one valley), at a point near k = (0, 0, 0.65) (2 valleys, 0.14 eV higher), at a point near k = (0, 0.02, 0.38) (2 valleys, 0.24 eV higher) and at a point near k = (0, 0, 0.85) (2 valleys, 0.26 eV higher). Here k is in the reciprocal axes of the conventional cell. Near the conduction band's bottom the fit misses one of HSE06's own levels by 66 meV, so a valley there may be only the fit's, and the electrons' masses and coefficients may be well off. Valleys with a barrier of under 15 meV between them count as one."]}, "run_times": {"this_property": ["r²SCAN+SOC single point with band energies, 4 runs (22 atoms, 32 k-points): from 14 s (bands at 6 k-points) to 68 s (bands at 81 k-points) on 16 vCPUs (AMD EPYC), summing to 2.5 min.", "Gaussian-process model of a hybrid's correction to the bands, 4 runs: 1 to 2 s each on 4 vCPUs (Intel Xeon), summing to 6 s.", "HSE06+SOC single point with band energies, 7 runs (22 atoms, 3×3×3 k-mesh, bands at 6 k-points, light settings): 2.2 to 4.2 min each on 32 vCPUs, summing to 18 min.", "BoltzTraP2, band interpolation and Boltzmann transport (22 atoms, 14 bands, 107 irreducible k-points): 4 s on 4 vCPUs (Intel Xeon).", "BoltzTraP2, band interpolation and search for valleys (22 atoms, 14 bands, 107 irreducible k-points): 2 s on 4 vCPUs (Intel Xeon).", "Together these used 10 vCPU-hours."]}}